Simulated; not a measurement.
{"property": "how strain changes a hop's barrier", "host": "zinc-blende GaAs", "formula": "GaAs", "defect": "an interstitial Cr", "symbol": "Cr_i", "method": "Plane-wave PAW DFT, in a supercell of 256 sites with one k-point away from Γ, Gaussian smearing of 0.01 eV and no symmetry, at 0 K and without vibrations, dispersion or spin–orbit coupling. The starts are the lowest form and the highest saddle of the lowest path for long-range travel that a search with elastic bands had found in r²SCAN, without strain and with an older build. r²SCAN relaxed the atoms to 0.005 eV/Å without strain, and to 0.01 at each strain of the series. The saddle, to twice those forces, came from a minimum-mode search that tested its curvature and order once but not its ends, and was mostly followed by relaxations across that mode and our own Newton steps along it. HSE06 and PBEsol each moved the atoms again, without strain. Each method has its own lattice and elastic constants, and its cutoff's middle is 570 eV in r²SCAN, 390 eV in HSE06 and 390 eV in PBEsol. Each relaxed cell was searched for lower electronic states, with an open shell's net spin held. A strained one starts from the unstrained structure and magnetic order, so another form may come lower under strain. Dipoles come from the stress less the perfect supercell's, averaged over the defect's own symmetry. Charged formation energies have Kumagai and Oba's correction, with r²SCAN's static permittivity and its slope in the strain. Their dipoles take the band edge's own slope, in place of the program's estimated offset. A barrier is a plain difference of energies.", "known_error": "This kind missed its check against measurements. The main methods missed five measured migration volumes, all small, by 93% of their mean size on average. Only one was in a host with a gap, germanium, where r²SCAN has the right sign but over twice the size. No saddle's anisotropy was checked. A migration volume can depend on the supercell's size, mostly in oxides and Ge. In r²SCAN a larger supercell changed 13 of 77 migration volumes by over 10% and 0.5 Å³, with a median of 19% among those. Ten of them were among the 32 in oxides, and two among the five in Ge.", "definitions": "Strain and stress are positive in tension. The conventional cell's a lies along x and its b in the plane of x and y, and tensors are listed as xx, yy, zz, yz, xz and xy. The elastic dipole is minus the formation energy's slope in the strain, with the atoms' chemical potentials fixed. The relaxation volume is that energy's slope in the pressure, where 1 Å³ is 6.24 meV/GPa. It's the crystal's change of volume at a fixed number of sites. An atom's listed neighbours are only its nearest, and may leave out bonds that are over about a tenth longer. A charged defect's values depend on where its electrons go, and have the Fermi level tied to the valence band's top unless they name the conduction band. Where a strain splits either edge, dipoles and slopes take its mean. The barrier is the saddle's energy over the lowest form's, which needn't lie beside it, and leaves out the defect's formation. The migration dipole is the saddle's less the mean over the lowest form's orientations, and a positive migration volume means that pressure raises the barrier. Under biaxial strain the crystal is a film on the named plane with a free face, and under uniaxial stress a bar along the named direction with free sides, both by linear elasticity. Slopes are for the printed orientation under each equivalent plane or direction. The series takes at each sign the one that lowers the energy most, as if the defect could turn, and does so for the form and the saddle separately, so it gives the easiest copy of this hop, which needn't be enough for long-range travel. The barrier's slopes hold only while a strain splits the lowest form's orientations by less than kT.", "notes": ["This charge needn't be the stable one at a given Fermi level."], "host_crystal": {"space_group": "F-43m", "a_b_c_Å": {"r²SCAN": [5.668, 5.668, 5.668], "HSE06": [5.684, 5.684, 5.684], "PBEsol": [5.659, 5.659, 5.659]}, "volume_per_atom_Å3": {"r²SCAN": 22.76, "HSE06": 22.95, "PBEsol": 22.66}, "bulk_modulus_GPa": {"r²SCAN": 72, "HSE06": 72, "PBEsol": 69}, "elastic_constants_in_r²SCAN_GPa": {"C11": 117, "C12": 50, "C44": 60}, "band_gap_eV": {"r²SCAN": 0.96, "HSE06": 1.28, "PBEsol": 0.43}, "gap_under_pressure_meV_per_GPa": {"r²SCAN": 110.7, "HSE06": 117.0, "PBEsol": 107.0}}, "lowest_form": {"charge": 1, "net_spin_μB": 5, "structure_in_r²SCAN": {"point_group_within_0.04_Å": "-43m", "in_words": "One Cr lies between the sites, with 4 As at 2.55 Å and 6 Ga at 2.89 Å. The largest moments, in μB, are 3.88 on Cr, 0.13 on As, 0.13 on As and 0.13 on As.", "nearest_atoms_Å": ["Cr 0.00 0.00 0.00", "As 1.47 -1.47 -1.47", "As 1.47 1.47 1.47", "As -1.47 1.47 -1.47", "As -1.47 -1.47 1.47", "Ga 0.00 0.00 2.89", "Ga -2.89 0.00 0.00", "Ga 2.89 0.00 0.00", "Ga 0.00 -2.89 0.00", "Ga 0.00 2.89 0.00", "Ga 0.00 0.00 -2.89"]}, "Bader_charges_and_volumes_in_r²SCAN": "Cr +0.76 e and 13.5 Å³; the perfect host's As -0.77 e and 28.9 Å³; the perfect host's Ga +0.77 e and 16.7 Å³", "elastic_dipole_eV": {"r²SCAN": [6.3, 6.3, 6.3, 0.0, 0.0, 0.0], "HSE06": [6.3, 6.3, 6.3, 0.0, 0.0, 0.0], "PBEsol": [5.2, 5.2, 5.2, 0.0, 0.0, 0.0]}, "relaxation_volume_Å3": {"r²SCAN": 13.9, "HSE06": 14.0, "PBEsol": 12.0}, "relaxation_volume_with_the_Fermi_level_at_the_conduction_band_Å3": {"r²SCAN": 31.6, "HSE06": 32.8, "PBEsol": 29.1}}, "saddle": {"charge": 1, "net_spin_μB": 5, "structure_in_r²SCAN": {"point_group_within_0.04_Å": "3m", "in_words": "One Cr lies between the sites, with 3 As at 2.49 Å and 3 Ga at 2.55 Å. The largest moments, in μB, are 3.87 on Cr, 0.14 on As, 0.14 on As and 0.14 on As.", "nearest_atoms_Å": ["Cr 0.00 0.00 0.00", "As -0.77 0.77 -2.23", "As -0.77 -2.23 0.77", "As 2.23 0.77 0.77", "Ga -2.32 -0.76 -0.76", "Ga 0.76 2.32 -0.76", "Ga 0.76 -0.76 2.32"]}, "Bader_charges_and_volumes_in_r²SCAN": "Cr +0.73 e and 14.1 Å³", "elastic_dipole_eV": {"r²SCAN": [8.8, 8.8, 8.8, -1.0, 1.0, 1.0], "HSE06": [8.6, 8.6, 8.6, -1.2, 1.2, 1.2], "PBEsol": [7.7, 7.7, 7.7, -0.7, 0.7, 0.7]}, "relaxation_volume_Å3": {"r²SCAN": 19.4, "HSE06": 19.2, "PBEsol": 17.9}, "relaxation_volume_with_the_Fermi_level_at_the_conduction_band_Å3": {"r²SCAN": 37.1, "HSE06": 37.9, "PBEsol": 35.0}}, "hop": {"largest_moves_between_its_ends": "Cr by (-1.4, 1.4, 1.4) Å", "barrier_eV": {"r²SCAN": 0.46, "HSE06": 0.48, "PBEsol": 0.46}, "migration_dipole_eV": {"r²SCAN": [2.5, 2.5, 2.5, -1.0, 1.0, 1.0], "HSE06": [2.3, 2.3, 2.3, -1.2, 1.2, 1.2], "PBEsol": [2.6, 2.6, 2.6, -0.7, 0.7, 0.7]}, "migration_volume_Å3": {"r²SCAN": 5.5, "HSE06": 5.1, "PBEsol": 5.9}, "slopes_of_the_barrier": {"meV_per_%_of_biaxial_strain": {"(0 0 1), (0 1 0), (1 0 0)": {"r²SCAN": -29, "HSE06": -27, "PBEsol": -28}}, "meV_per_%_of_strain_under_uniaxial_stress": {"[1 1 0], [0 1 -1], [1 0 1]": {"r²SCAN": -24, "HSE06": -25, "PBEsol": -21}, "[1 -1 0], [1 0 -1], [0 1 1]": {"r²SCAN": -4, "HSE06": -1, "PBEsol": -7}}}, "classical_rates_with_an_assumed_prefactor_of_1e13_per_s": {"at_400_°C": {"log10_of_hops_per_s": {"r²SCAN": 9.6, "HSE06": 9.4, "PBEsol": 9.5}, "factor_at_1_GPa_of_pressure": {"r²SCAN": 0.55, "HSE06": 0.58, "PBEsol": 0.53}, "range_of_the_methods_in_decades": 0.2}}}, "agreement_of_the_methods": "Each of the defect's volumes and slopes has 3 methods. Of the 7 that aren't close to zero, they agree on every sign, and their range is a median 11% of the largest size.", "series_in_r²SCAN": {"hydrostatic_pressure": {"volume_change_%": [-1.5, 0.0, 1.5], "pressure_GPa": [1.13, 0.0, -1.05], "lowest_form": {"mean_distance_from_Cr_to_its_4_nearest_As_Å": [2.544, 2.552, 2.561]}, "saddle": {"mean_distance_from_Cr_to_its_3_nearest_As_Å": [2.478, 2.487, 2.496]}, "barrier_eV": [0.496, 0.458, 0.421]}, "biaxial_strain_on_(0 0 1)_unless_another_is_named": {"strain_%": [-2.0, -1.0, 0.0, 1.0, 2.0], "stress_GPa": [-2.68, -1.29, 0.0, 1.2, 2.31], "volume_change_per_unit_strain": 1.15, "lowest_form": {"mean_distance_from_Cr_to_its_4_nearest_As_Å": [2.54, 2.546, 2.552, 2.559, 2.566]}, "saddle": {"mean_distance_from_Cr_to_its_3_nearest_As_Å": [2.473, 2.48, 2.487, 2.494, 2.501]}, "barrier_eV": [0.517, 0.487, 0.458, 0.43, 0.403]}, "uniaxial_stress_along_[1 1 0]_unless_another_is_named": {"strain_%": [-1.0, 0.0, 1.0], "stress_GPa": [-1.26, 0.0, 1.19], "volume_change_per_unit_strain": 0.56, "lowest_form": {"mean_distance_from_Cr_to_its_4_nearest_As_Å": [2.549, 2.552, 2.556]}, "saddle": {"direction": ["[1 -1 0]", null, "[1 1 0]"], "mean_distance_from_Cr_to_its_3_nearest_As_Å": [2.486, 2.487, 2.493]}, "barrier_eV": [0.461, 0.458, 0.435]}}, "run_times": ["r²SCAN relaxation and search for lower states of the perfect supercell, in the DFT code (256 atoms): 332 s on 32 vCPUs (AMD EPYC).", "r²SCAN relaxation and search for lower states, in the DFT code (257 atoms): 809 s on 32 vCPUs (Intel Xeon).", "r²SCAN relaxations and searches for lower states under strain of the perfect supercell, in the DFT code, 4 runs (256 atoms): 586 to 1,161 s each on 32 vCPUs (AMD EPYC).", "r²SCAN relaxations and searches for lower states under strain, in the DFT code (257 atoms): 5,547 s on 32 vCPUs (Intel Xeon).", "r²SCAN saddle search and search for lower states, in the DFT code (257 atoms): 3,563 s on 32 vCPUs (Intel Xeon).", "r²SCAN saddle searches and searches for lower states under strain, in the DFT code (257 atoms): 9,424 s on 32 vCPUs (AMD EPYC 9755).", "HSE06 relaxation and search for lower states of the perfect supercell, in the DFT code (256 atoms): 90 s on one H200.", "HSE06 relaxation and search for lower states, in the DFT code (257 atoms): 99 s on one H100.", "HSE06 saddle search and search for lower states, in the DFT code (257 atoms): 99 s on one H100.", "PBEsol relaxation and search for lower states of the perfect supercell, in the DFT code (256 atoms): 171 s on 32 vCPUs (AMD EPYC).", "PBEsol relaxation and search for lower states, in the DFT code (257 atoms): 588 s on 32 vCPUs (AMD EPYC 9755).", "PBEsol saddle search and search for lower states, in the DFT code (257 atoms): 576 s on 32 vCPUs (AMD EPYC 9755)."]}